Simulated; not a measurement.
{"formula": "LaHfSbO6", "space_group": "P312", "property": "infrared spectrum", "method": {"name": "r²SCAN, from the harmonic vibrations at Γ and the Born charges", "program": "dft", "known_error": "In our tests of r²SCAN on 200 measured infrared and Raman lines of 41 crystals, half of the frequencies were within 1.6% and nine in ten within 7%, soft ones worst, but no intensity was compared with a measurement."}, "notes": ["By symmetry, the optical modes are 3A1, seen in Raman spectra alone; 5A2, seen in infrared spectra alone; and 8E, seen in both Raman and infrared spectra.", "Only a few kinds of bond are examined in naming a mode's motion, so it may also stretch others.", "The lines are at their harmonic, transverse frequencies. Stability away from Γ wasn't calculated. Intensities are areas, averaged over directions and for a mole of the formula as it's written. A relative one has the largest as 100, and is null where symmetry forbids the line. Brackets give the direction of the field that is absorbed. Only the main shares of the kinetic energy are given.", "The values leave out spin–orbit coupling.", "The remaining notes are on the crystal's structure and ground state.", "The gap in r²SCAN is typically 20 to 30% too narrow, by our tests."], "values": {"infrared_active_lines": 13, "strongest_line_cm-1": 432, "its_intensity_km_per_mol": 3070, "total_intensity_km_per_mol": 7931, "highest_polar_longitudinal_frequency_cm-1": 683, "lines": [{"frequency_cm-1": 98, "symmetry": "A2 (∥ c)", "relative_intensity": 3, "raman_active": false, "kinetic_energy": "Sb 42%, Hf 34%, O 19%"}, {"frequency_cm-1": 121, "symmetry": "E (⊥ c)", "relative_intensity": 12, "raman_active": true, "kinetic_energy": "La 74%"}, {"frequency_cm-1": 123, "symmetry": "A2 (∥ c)", "relative_intensity": 6, "raman_active": false, "kinetic_energy": "La 56%, Hf 24%, O 19%"}, {"frequency_cm-1": 203, "symmetry": "E (⊥ c)", "relative_intensity": 7, "raman_active": true, "kinetic_energy": "O 62%, Hf 25%"}, {"frequency_cm-1": 243, "symmetry": "A2 (∥ c)", "relative_intensity": 4, "raman_active": false, "kinetic_energy": "O 74%"}, {"frequency_cm-1": 253, "symmetry": "E (⊥ c)", "relative_intensity": 27, "raman_active": true, "kinetic_energy": "O 70%, Hf 24%"}, {"frequency_cm-1": 309, "symmetry": "E (⊥ c)", "relative_intensity": 19, "raman_active": true, "kinetic_energy": "O 61%, Sb 36%"}, {"frequency_cm-1": 329, "symmetry": "A1", "relative_intensity": null, "raman_active": true, "kinetic_energy": "O 100%"}, {"frequency_cm-1": 432, "symmetry": "E (⊥ c)", "relative_intensity": 100, "raman_active": true, "kinetic_energy": "O 89%", "motion": "stretches Hf–O"}, {"frequency_cm-1": 453, "symmetry": "A2 (∥ c)", "relative_intensity": 47, "raman_active": false, "kinetic_energy": "O 78%", "motion": "stretches Hf–O"}, {"frequency_cm-1": 481, "symmetry": "E (⊥ c)", "relative_intensity": 0, "raman_active": true, "kinetic_energy": "O 100%", "motion": "stretches Sb–O"}, {"frequency_cm-1": 504, "symmetry": "E (⊥ c)", "relative_intensity": 16, "raman_active": true, "kinetic_energy": "O 98%", "motion": "stretches Hf–O"}, {"frequency_cm-1": 545, "symmetry": "A2 (∥ c)", "relative_intensity": 11, "raman_active": false, "kinetic_energy": "O 92%", "motion": "stretches Sb–O"}, {"frequency_cm-1": 600, "symmetry": "E (⊥ c)", "relative_intensity": 8, "raman_active": true, "kinetic_energy": "O 95%", "motion": "stretches Sb–O"}, {"frequency_cm-1": 657, "symmetry": "A1", "relative_intensity": null, "raman_active": true, "kinetic_energy": "O 100%", "motion": "stretches Hf–O"}, {"frequency_cm-1": 660, "symmetry": "A1", "relative_intensity": null, "raman_active": true, "kinetic_energy": "O 100%", "motion": "stretches Sb–O"}]}, "structure": {"cell": {"a": 5.394, "c": 5.153}, "sites": [["La", "1a", 0, 0, 0], ["Hf", "1d", "1/3", "2/3", 0.5], ["Sb", "1f", "2/3", "1/3", 0.5], ["O", "6l", 0.3747, 0.0131, 0.285]], "relaxed_in": "r²SCAN", "starting_structure": "a calculated one, made by putting other elements into a structure from the Materials Project or the Crystallography Open Database and relaxing it with the learned potential PET-OMat"}, "ground_state": {"method": "r²SCAN", "program": "dft", "energy_above_hull_meV_per_atom": 37, "magnetic_order": "none"}, "notes_on_the_results": {"notes": ["The Born charges, as means over directions and each element's atoms, are 4.46 for La, 4.85 for Hf, 4.60 for Sb and −2.32 for O. A line's dipole needn't follow from the mean Born charges, since their principal values run from 3.57 to 5.50 for Hf and from −3.07 to −1.22 for O."]}, "run_times": {"this_property": ["r²SCAN DFPT Γ-point phonons, permittivity and Born charges with their ground state (9 atoms, 81 k-points, further k-points of its own for the field's response): 18 s on 16 vCPUs (AMD EPYC)."]}}